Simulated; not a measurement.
{"formula": "Fe2Ir9Zn", "space_group": "P4/mmm", "property": "magnetocrystalline anisotropy and orbital moments", "method": {"name": "r²SCAN with spin–orbit coupling, in the projected form, by second variation, summed by tetrahedra", "program": "dft", "known_error": "On 20 ferromagnetic metals in our tests, given their measured structures and orders, it had the measured easy direction for 16 and the anisotropy constant within a factor of two for 10, but another order can reverse its sign. r²SCAN has no unique form for spins that can tilt. On 60 random magnets with small cells, in the DFT code but with smearing, older PAW data and coarser k-meshes, the spin–orbit part in its multicollinear form, which we trust less, differed from the projected form's by a median of 21%, and had the other sign for 6. In the projected form, second variation came within 10% of self-consistent runs for 56 of the 58 of those that had both."}, "notes": ["With so heavy an element, second variation can be a third off a self-consistent result.", "The anisotropy is for 0 K, and includes the dipolar energy. We haven't tested the orbital moments against measurements.", "An element's sites are numbered as they come in the structure.", "The remaining notes are on the crystal's structure and ground state.", "r²SCAN puts the magnetic metals Cr, Fe and Co too low in energy beside many of their compounds, so one that has been made can seem unstable, most of all where that element is among its competing phases.", "r²SCAN can give a metal moments that are too large, or that the real one lacks, and can choose the wrong order."], "structure": {"cell": {"a": 3.815, "c": 11.446}, "sites": [["Fe", "2g", 0, 0, 0.3314], ["Ir", "1c", 0.5, 0.5, 0], ["Ir", "2e", 0, 0.5, 0.5], ["Ir", "2h", 0.5, 0.5, 0.335], ["Ir", "4i", 0, 0.5, 0.1702], ["Zn", "1a", 0, 0, 0]], "relaxed_in": "r²SCAN", "starting_structure": "a calculated one from the Alexandria database"}, "values": {"anisotropy_constant_MJ_per_m3": 4.96, "anisotropy_energy_meV_per_magnetic_atom": 2.6, "easy_axis": "a", "hard_axis": "b", "direction_is_clear_of_the_k_point_error": true, "orbital_moments_μB": {"spins along a": {"Fe": 0.069, "Ir2": -0.032, "Ir4": -0.017}, "spins along c": {"Fe": 0.077, "Ir2": -0.016, "Ir4": -0.006}}}, "ground_state": {"method": "r²SCAN", "program": "dft", "energy_above_hull_meV_per_atom": 79, "magnetic_order": "antiferromagnetic"}, "notes_on_the_results": {"notes": ["In the calculated order, spins are opposed in half of the Fe–Fe pairs at 3.81 Å and in none at 3.86 Å. The real crystal's pattern can be another.", "Spin–orbit coupling is added to the collinear state by second variation. In r²SCAN the spin moments within atomic spheres are Fe ±3.19; Ir2 ±0.07 and 0.00; Ir4 ±0.08 and 0.00 μB.", "The easiest direction is a. Spins along c cost 2.58 meV per magnetic atom more, and along b, the hardest, 5.23. The barrier between the first two is K = 4.96 MJ/m³, to within about 0.98 from the k-points and how they are summed. The order has less symmetry than the crystal, and this is for the domain whose spins are reversed by the shortest step along b and kept by that along a.", "In meV per magnetic atom, the energy along c less that along a is made of +1.55 from spin–orbit coupling in second variation with smearing, +1.02 from removing the smearing and +0.01 from the dipolar fields between the atoms (without a sample's shape). Half the change in each element's spin–orbit energy is Fe −0.25, Ir +0.78, Zn +0.00. That splits what two elements cause together equally between them, and would add up to the first part if second order were exact. Here the shares add up to +0.52, which is far from it, so they are at best a rough guide to which element causes the anisotropy.", "Orbital moments are means over a site's atoms, projected on orthogonalised (Löwdin) atomic orbitals, in second variation, and positive where parallel to the atom's spin.", "The dipolar part is summed over the spin density of the run without spin–orbit coupling. It leaves out each atom's field on itself, taking an atom to be all the points that lie nearest to it.", "In its projected form, r²SCAN sees the spin density only along the direction that is being tested, so a tilt of the spins away from that direction has no exchange field.", "The finest k-mesh has 4,050 points. The directions' energies are summed on it by tetrahedra, which have no smearing but converge more slowly with the k-mesh. The density, the spin and orbital moments and the elements' shares have a Gaussian smearing of 0.1 eV. The PAW data and the cutoff, of 627 eV, are the defaults of the DFT code."]}, "run_times": {"this_property": ["r²SCAN single point (24 atoms, 150 k-points, spin-polarised): 38 s on 16 vCPUs (Intel Xeon).", "NumPy and SciPy, dipolar sum over the spin density: 11 s on 16 vCPUs (Intel Xeon).", "r²SCAN single point with force-theorem magnetic anisotropy, continued from the converged state, 2 runs (24 atoms, 150 k-points, spin-polarised): 8.6 min (1,200-point k-mesh for the non-self-consistent bands) and 19 min (4,050-point k-mesh for the non-self-consistent bands) on 16 vCPUs (Intel Xeon).", "Together these used 7.7 vCPU-hours."]}}